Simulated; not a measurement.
{"material": "amorphous SiO₂/largely crystalline HfO₂ with an oxide layer of 50% Li and 50% Nb", "family": "dipole layers between amorphous silica and largely crystalline hafnia", "design": {"dopant": "Li", "codopant": "Nb", "share": 50}, "added_cations_1e14_per_cm2": {"Li": 3.63, "Nb": 3.63}, "method": "Learned potentials made this structure. NEP89 quenched the two films, and PET-MAD relaxed them, and then, with every mass set to 25 u, melted the middle of the stack at 5000 K, held it at 3200 K for 4.5 ps, cooled it to 1400 K in 9 ps and then to 100 K, and relaxed it. r²SCAN at 500 eV (PAW, Γ point, dipole correction) then relaxed it for up to 12 steps, towards 0.12 eV/Å. Atoms tagged 0 stayed where the potentials put them, and those tagged 2 moved as one body. The undoped stacks' and crystalline oxides' values were calculated beforehand in the DFT code, with the same PAW files. A threshold shift is the vacuum step of a blank, which is the same stack with a layer of HfO₂, less this stack's.", "check_against_measurements": "This method missed its check: for six elements, differences between mean shifts were 0.32 V off, where 0.25 was allowed and predicting no change gives 0.44. That supports a large change's direction, and not its size. The other quantities are unchecked. No measured shift was compared for Li. No measured shift was compared for Nb.", "limits": "There is no silicon channel, gate metal or fixed charge, and the layer was put at the interface by hand. The potentials have no explicit long-range electrostatics. PET-MAD's energies favour large dipoles more than r²SCAN's do, so it probably exaggerates differences between layers. The slab's free faces can set its gap. The melt's height is fixed by an assumed volume for each oxide, which the added thickness mostly repeats.", "note": "This is one small glass. Its step scatters from glass to glass by 0.6 to 1.2 V, depending on the layer, so only the mean of many is a prediction. A state's shares are as the DFT code divides it among the atoms, and another division would give other shares.", "zero_of_the_shifts": "The blank only adds HfO₂ to HfO₂, which should shift nothing, yet its vacuum step lies 0.26 ± 0.05 V from that of the stack with no layer, for an unknown cause. So the zero of these shifts is unsure by about that much, and those from the blank were mostly more negative than the measured ones.", "threshold_shift_of_all_cells_V": {"mean": -0.575, "standard_error": 0.079, "cells": 125, "mean_from_the_stack_with_no_layer": -0.315}, "r2SCAN": {"vacuum_step_hafnia_less_silica_eV": -0.104, "slab_gap_eV": 2.852, "highest_filled_state_shares": {"O": 0.96, "Si": 0.0, "Hf": 0.04, "Li": 0.0, "Nb": 0.0}, "lowest_empty_state_shares": {"O": 0.3, "Si": 0.0, "Hf": 0.05, "Li": 0.0, "Nb": 0.64}, "threshold_shift_V": -1.389, "largest_force_left_eV_per_angstrom": 0.075, "dopants": {"Li": {"effective_coordination_number": 2.65, "oxygen_bond_angstrom": 1.922, "share_of_its_oxygens_on_Si": 0.2, "share_of_its_oxygens_on_Hf": 0.6}, "Nb": {"effective_coordination_number": 4.5, "oxygen_bond_angstrom": 1.913, "share_of_its_oxygens_on_Si": 0.18, "share_of_its_oxygens_on_Hf": 0.65}}, "Si_O_Si_bridges": 45, "oxygens_on_one_Si": 6, "O_O_bonds": 0}, "HSE06_on_that_structure": {"vacuum_step_hafnia_less_silica_eV": -0.161, "slab_gap_eV": 3.962}, "structure_from_the_learned_potentials": {"cell_angstrom": [10.5, 10.5, 29.0], "elements": "O Si Si O O Si Si O O Si O O Si O O O O O Si O O O O O O O O O Si O O Si O O O Si Si O O O Si O O O Si O O Si O O Si Si Si O Si O O O O Si O O Si Si Si O Si Si O O O O Hf Hf O Hf Hf O O O Hf Hf O O O O O O O O O O Hf O O O Hf Hf Hf O O O O O O Hf O Hf O O O O O O O O O Hf Hf Hf O O O Hf O O O Hf O O Hf Hf Hf O O Hf O O Hf O O Hf O Hf O O O O O O O Li O O O O Li O Li Li Nb Nb Nb Nb", "tags": "10001011111010010011000010101010111011110000100001011100011010100010011012111211221212221212222112122111222112121122222121111112121121222211112211111111111111111111", "positions_angstrom": [[10.162, 0.104, 10.077], [2.773, 7.508, 6.264], [5.548, 6.995, 7.068], [3.584, 1.217, 8.009], [2.677, 1.2, 10.383], [3.217, 6.475, 8.774], [10.359, 4.95, 10.757], [2.681, 1.889, 12.946], [4.621, 10.016, 9.866], [4.831, 9.417, 11.416], [8.195, 2.563, 9.355], [2.497, 7.604, 7.863], [2.493, 0.698, 11.903], [8.548, 8.969, 6.106], [0.393, 4.509, 6.842], [9.835, 8.831, 12.103], [6.854, 7.806, 7.58], [10.115, 5.268, 9.205], [4.035, 0.971, 9.512], [5.26, 7.928, 11.451], [9.142, 8.653, 8.676], [6.147, 5.694, 6.306], [2.276, 0.732, 5.876], [8.913, 0.657, 7.643], [1.358, 4.412, 11.032], [10.33, 0.14, 5.498], [0.887, 0.447, 12.296], [8.212, 4.478, 7.549], [10.006, 10.384, 11.673], [4.796, 1.503, 5.726], [9.208, 3.961, 11.309], [2.027, 4.667, 6.796], [2.908, 6.468, 10.39], [8.65, 0.419, 12.347], [5.166, 2.073, 9.937], [0.05, 9.358, 9.096], [5.322, 3.659, 9.722], [3.4, 9.877, 12.144], [5.967, 10.404, 12.145], [1.427, 7.482, 12.847], [6.69, 4.342, 7.007], [7.545, 0.778, 5.382], [4.416, 7.71, 6.111], [2.776, 3.269, 6.386], [7.224, 0.686, 11.57], [5.593, 3.934, 8.149], [2.401, 5.958, 5.828], [9.656, 5.201, 7.658], [9.346, 6.672, 7.047], [7.151, 2.292, 11.763], [8.824, 0.057, 6.111], [2.851, 5.032, 11.233], [0.422, 7.73, 11.593], [0.863, 8.339, 10.124], [1.202, 10.078, 6.203], [2.55, 5.073, 8.284], [4.798, 6.534, 8.428], [10.1, 6.356, 11.482], [4.037, 4.273, 10.429], [6.364, 1.635, 6.139], [6.628, 4.392, 10.45], [6.475, 1.238, 7.722], [7.854, 3.324, 10.754], [3.366, 1.736, 6.493], [7.773, 1.135, 8.705], [0.888, 9.844, 7.794], [3.42, 4.621, 14.399], [8.456, 7.984, 7.371], [6.737, 3.186, 5.894], [6.516, 4.3, 17.82], [7.433, 0.229, 10.002], [1.851, 8.677, 5.61], [4.852, 4.088, 19.216], [4.625, 2.33, 23.192], [6.611, 6.682, 15.857], [8.264, 9.02, 19.479], [1.015, 8.786, 19.515], [2.874, 1.181, 23.616], [0.395, 2.368, 19.085], [1.413, 7.741, 16.226], [2.872, 10.247, 22.089], [6.377, 10.245, 22.087], [9.734, 4.95, 19.875], [4.624, 3.582, 21.61], [2.73, 3.237, 15.027], [6.377, 8.873, 23.557], [9.875, 8.872, 23.568], [8.136, 8.834, 21.605], [3.476, 0.746, 17.603], [2.872, 6.434, 23.617], [6.424, 10.012, 19.986], [4.625, 0.858, 21.801], [9.872, 4.992, 22.093], [8.124, 6.11, 21.797], [6.376, 1.18, 23.615], [2.908, 10.056, 19.971], [8.033, 5.491, 18.842], [4.624, 7.58, 23.189], [2.662, 6.323, 17.274], [1.116, 8.834, 21.605], [8.127, 3.584, 21.608], [9.917, 10.247, 19.925], [8.765, 5.152, 16.987], [5.1, 2.138, 19.235], [1.124, 0.861, 21.8], [2.871, 4.993, 22.095], [4.623, 6.107, 21.802], [10.216, 1.024, 17.901], [0.195, 5.202, 14.828], [6.376, 3.622, 23.563], [8.506, 10.193, 17.808], [8.127, 0.861, 21.797], [1.0, 10.269, 14.889], [2.273, 7.406, 18.944], [1.123, 3.583, 21.613], [2.87, 8.873, 23.557], [6.374, 6.432, 23.616], [8.127, 2.328, 23.191], [6.374, 4.994, 22.092], [6.623, 4.644, 15.868], [4.626, 8.832, 21.605], [1.237, 4.995, 17.642], [7.266, 7.413, 18.536], [2.398, 9.737, 16.332], [1.036, 9.964, 17.802], [8.657, 1.998, 16.834], [0.738, 2.018, 16.375], [8.126, 7.58, 23.188], [3.759, 3.77, 17.437], [9.87, 3.62, 23.567], [9.738, 3.62, 15.721], [4.668, 0.264, 19.276], [1.121, 7.581, 23.19], [2.964, 4.743, 19.93], [9.871, 6.428, 23.618], [9.875, 10.242, 22.091], [9.874, 1.177, 23.618], [1.122, 6.109, 21.801], [5.657, 7.763, 17.19], [9.806, 7.731, 19.283], [5.874, 9.896, 17.479], [1.019, 4.162, 19.409], [2.874, 3.623, 23.568], [1.124, 2.327, 23.195], [3.836, 8.335, 16.56], [3.22, 0.782, 15.237], [8.017, 3.825, 14.816], [2.817, 5.892, 15.203], [7.57, 10.254, 15.122], [4.976, 4.396, 14.773], [9.618, 7.699, 14.705], [8.784, 9.248, 13.977], [3.192, 4.951, 12.804], [6.403, 5.102, 20.045], [5.784, 1.994, 16.201], [4.587, 6.346, 18.137], [5.864, 6.499, 10.692], [10.412, 2.578, 14.05], [3.938, 7.101, 19.994], [8.58, 6.848, 16.002], [7.218, 0.602, 16.599], [1.39, 1.569, 14.421], [3.935, 2.194, 16.418], [0.748, 6.934, 14.62]]}, "structure_after_r2SCAN": {"cell_angstrom": [10.5, 10.5, 29.0], "elements": "O Si Si O O Si Si O O Si O O Si O O O O O Si O O O O O O O O O Si O O Si O O O Si Si O O O Si O O O Si O O Si O O Si Si Si O Si O O O O Si O O Si Si Si O Si Si O O O O Hf Hf O Hf Hf O O O Hf Hf O O O O O O O O O O Hf O O O Hf Hf Hf O O O O O O Hf O Hf O O O O O O O O O Hf Hf Hf O O O Hf O O O Hf O O Hf Hf Hf O O Hf O O Hf O O Hf O Hf O O O O O O O Li O O O O Li O Li Li Nb Nb Nb Nb", "tags": "10001011111010010011000010101010111011110000100001011100011010100010011012111211221212221212222112122111222112121122222121111112121121222211112211111111111111111111", "positions_angstrom": [[10.169, 0.144, 10.022], [2.773, 7.508, 6.264], [5.548, 6.995, 7.068], [3.584, 1.217, 8.009], [2.642, 1.282, 10.397], [3.217, 6.475, 8.774], [10.442, 4.984, 10.762], [2.633, 2.225, 12.838], [4.607, 10.106, 9.975], [4.813, 9.562, 11.546], [8.224, 2.563, 9.341], [2.497, 7.604, 7.863], [2.463, 0.892, 11.964], [8.548, 8.969, 6.106], [0.393, 4.509, 6.842], [9.792, 8.864, 11.979], [6.854, 7.806, 7.58], [10.115, 5.268, 9.205], [4.002, 1.038, 9.546], [5.126, 8.043, 11.643], [9.142, 8.653, 8.676], [6.147, 5.694, 6.306], [2.276, 0.732, 5.876], [8.913, 0.657, 7.643], [1.458, 4.486, 11.074], [10.33, 0.14, 5.498], [0.921, 0.432, 12.258], [8.212, 4.478, 7.549], [10.056, 10.425, 11.622], [4.796, 1.503, 5.726], [9.288, 3.976, 11.284], [2.027, 4.667, 6.796], [2.892, 6.565, 10.361], [8.729, 0.504, 12.333], [5.126, 2.157, 9.959], [0.05, 9.358, 9.096], [5.356, 3.733, 9.74], [3.477, 10.176, 12.318], [6.057, 10.459, 12.215], [1.545, 7.815, 12.751], [6.69, 4.342, 7.007], [7.545, 0.778, 5.382], [4.416, 7.71, 6.111], [2.776, 3.269, 6.386], [7.282, 0.736, 11.584], [5.593, 3.934, 8.149], [2.401, 5.958, 5.828], [9.656, 5.201, 7.658], [9.346, 6.672, 7.047], [7.204, 2.343, 11.754], [8.824, 0.057, 6.111], [2.92, 5.187, 11.26], [0.455, 7.814, 11.559], [0.895, 8.357, 10.073], [1.202, 10.078, 6.203], [2.55, 5.073, 8.284], [4.798, 6.534, 8.428], [10.232, 6.385, 11.512], [4.134, 4.431, 10.495], [6.364, 1.635, 6.139], [6.701, 4.423, 10.434], [6.475, 1.238, 7.722], [7.92, 3.354, 10.731], [3.366, 1.736, 6.493], [7.773, 1.135, 8.705], [0.888, 9.844, 7.794], [3.747, 5.343, 14.389], [8.456, 7.984, 7.371], [6.737, 3.186, 5.894], [6.966, 5.111, 17.884], [7.437, 0.254, 10.018], [1.851, 8.677, 5.61], [5.33, 4.972, 19.267], [5.144, 3.37, 23.224], [7.059, 7.426, 15.862], [8.798, 9.899, 19.52], [1.584, 9.808, 19.557], [3.393, 2.222, 23.648], [0.893, 3.351, 19.096], [1.922, 8.621, 16.135], [3.391, 11.288, 22.121], [6.896, 11.286, 22.119], [10.234, 5.932, 19.896], [5.144, 4.623, 21.642], [3.131, 3.948, 15.012], [6.896, 9.913, 23.589], [10.394, 9.912, 23.6], [8.655, 9.875, 21.637], [4.018, 1.549, 17.621], [3.391, 7.474, 23.649], [6.995, 10.999, 20.018], [5.144, 1.898, 21.833], [10.391, 6.032, 22.125], [8.643, 7.151, 21.829], [6.895, 2.221, 23.647], [3.387, 11.074, 20.019], [8.485, 6.31, 18.869], [5.143, 8.621, 23.221], [3.162, 7.282, 17.227], [1.635, 9.875, 21.637], [8.646, 4.625, 21.64], [10.41, 11.269, 19.924], [9.22, 5.887, 17.037], [5.578, 3.024, 19.295], [1.643, 1.902, 21.832], [3.39, 6.034, 22.127], [5.142, 7.148, 21.834], [10.652, 1.925, 18.021], [0.569, 5.942, 14.942], [6.895, 4.663, 23.595], [9.002, 11.001, 17.81], [8.646, 1.902, 21.829], [1.387, 11.111, 14.998], [2.848, 8.494, 18.824], [1.642, 4.623, 21.645], [3.389, 9.914, 23.589], [6.893, 7.473, 23.648], [8.646, 3.368, 23.222], [6.893, 6.035, 22.124], [6.938, 5.386, 15.908], [5.144, 9.873, 21.637], [1.771, 6.008, 17.716], [7.835, 8.264, 18.513], [2.886, 10.543, 16.353], [1.531, 10.925, 17.81], [9.044, 2.822, 16.935], [1.092, 2.933, 16.444], [8.645, 8.621, 23.22], [4.247, 4.554, 17.444], [10.389, 4.66, 23.599], [10.042, 4.366, 15.751], [5.196, 1.149, 19.345], [1.64, 8.622, 23.222], [3.486, 5.779, 19.953], [10.39, 7.469, 23.649], [10.394, 11.283, 22.122], [10.393, 2.218, 23.65], [1.641, 7.149, 21.833], [6.176, 8.589, 17.173], [10.404, 8.733, 19.416], [6.337, 10.726, 17.565], [1.511, 5.135, 19.455], [3.393, 4.663, 23.6], [1.642, 3.368, 23.227], [4.388, 9.163, 16.463], [3.647, 1.577, 15.253], [8.314, 4.601, 14.838], [3.172, 6.656, 15.137], [7.933, 10.977, 15.202], [5.323, 5.19, 14.72], [10.025, 8.448, 14.781], [8.909, 9.81, 14.077], [3.369, 5.388, 12.79], [6.846, 6.073, 20.064], [6.256, 2.829, 16.215], [5.092, 7.191, 18.086], [5.836, 6.502, 11.302], [10.72, 3.319, 14.075], [4.392, 7.829, 19.92], [9.004, 7.535, 16.053], [7.66, 1.387, 16.663], [1.725, 2.384, 14.556], [4.402, 2.98, 16.435], [1.132, 7.643, 14.648]]}, "run_times": ["melt and quench of 2 cells with the learned potential PET-MAD, 64 runs (164 atoms): 2,127 to 5,883 s each on 4 vCPUs (AMD EPYC, Intel Xeon).", "r²SCAN relaxation, 125 runs (164 atoms): 100 to 627 s each on 16 vCPUs (AMD EPYC, Intel Xeon).", "HSE06 single point, 4 runs (164 atoms): 667 to 823 s each on 16 vCPUs (AMD EPYC, Intel Xeon)."]}